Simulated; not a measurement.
{"formula": "KMo3O9", "space_group": "C2/m", "property": "an insulator's quasiparticle gap, as photoemission measures it", "method": {"name": "G₀W₀, starting from the crystal as relaxed in r²SCAN", "program": "dft", "settings": {"start": "PBE"}, "as_run": ["G₀W₀ from PBE, by the DFT code, on the structure that r²SCAN relaxed in the DFT code, with the screening's full dependence on frequency and without spin–orbit coupling or phonons."], "by_quantity": ["band gap, least direct gap: G₀W₀ from PBE"], "in_general": "One step of many-body perturbation theory corrects a starting functional's band edges for screened exchange and correlation. Excitons, phonons and spin–orbit coupling, which usually lower absorption edges, are left out. Started from r²SCAN it averaged 0.1 eV above 24 simple solids' measured gaps, and started from HSE06 0.3, scattering by 0.2. From r²SCAN, shallow filled d levels left gaps too narrow, by 1.4 eV in CuCl and 0.5 in ZnO, probably partly because our basis is incomplete. The DFT code calculates the quasiparticle levels. Our own scripts extrapolate them in plane waves and k-points, interpolate the corrections onto the crystal's denser bands, and for heavy atoms may estimate spin–orbit coupling from its effect in r²SCAN.", "caveats": ["One step of GW depends on its start. From PBE it usually leaves gaps too narrow, most with shallow filled d levels, or where it more than doubles PBE's gap."]}, "notes": ["G₀W₀ from PBE, by the DFT code, on the structure that r²SCAN relaxed in the DFT code, with the screening's full dependence on frequency and without spin–orbit coupling or phonons."], "caution": "Some of these results are doubtful; see the notes after them.", "structure": {"cell": {"a": 14.605, "b": 7.658, "c": 6.397, "beta": 92.57}, "sites": [["K", "4i", 0.1896, 0, 0.8379], ["Mo", "4i", 0.3765, 0, 0.3617], ["Mo", "8j", 0.0602, 0.2402, 0.2663], ["O", "4g", 0, 0.2408, 0], ["O", "4i", 0.0384, 0, 0.2955], ["O", "4i", 0.2755, 0, 0.4841], ["O", "4i", 0.3481, 0, 0.1012], ["O", "4i", 0.461, 0, 0.6951], ["O", "8j", 0.0829, 0.2632, 0.5865], ["O", "8j", 0.17, 0.2373, 0.1988]], "relaxed_in": "r²SCAN", "starting_structure": "a measured one from the Crystallography Open Database"}, "values": {"band_gap_by_G₀W₀_from_PBE_in_eV": 1.32, "least_direct_gap_by_G₀W₀_from_PBE_in_eV": 1.38, "excess_of_the_least_direct_gap_over_the_band_gap_by_G₀W₀_from_PBE_in_eV": 0.05}, "notes_on_the_results": {"notes": ["Band gap by G₀W₀: 1.32 eV, indirect, from the zone-boundary point k = (0.5, 0.5, 0) to the zone-boundary point k = (0.5, 0.5, −0.5). The least direct gap is 1.38 eV, at the zone-boundary point k = (0.5, 0.5, 0). Other k-points, in another valley or along a flat band, lie so near an edge in energy that whether the gap is direct is too close to tell. Taken at face value, the valence band is 0.03 eV lower at a point near k = (0, 0.5, 0.14) than at the zone-boundary point k = (0.5, 0.5, 0), and the conduction band is about as high at a point near k = (0, 0.5, 0.33) as at the zone-boundary point k = (0.5, 0.5, −0.5). Here k is in the reciprocal axes of the conventional cell.", "In PBE, G₀W₀'s two edge states lie 0.69 eV apart. With bare exact exchange in place of PBE's exchange and correlation they would lie 4.6 eV apart, so screening takes back 3.3 eV. The quasiparticles' weights Z are 0.71 at the top and 0.68 at the bottom.", "Convergence: 18 k-points, with the screening and the empty bands cut off at 100 eV, give an unconverged 1.35 eV. Extrapolating the mesh, from 9 and 18 points, changes that by 0.00 eV. Extrapolating the basis, by runs with harder PAW files and cutoffs of up to 260 eV on a coarser mesh, and by a remainder that is fitted to higher cutoffs in small cells, changes it by −0.03 eV. An edge lies between the mesh's points, where the correction is interpolated. The numerical error is about ±0.08 eV, mostly from carrying the basis's effect from the coarser mesh to the edge states.", "Spin–orbit coupling changes r²SCAN's gap by under 0.02 eV."], "on_the_method": {"caveats": ["An edge lies between the mesh's points, where the correction is interpolated. The numerical error is about ±0.08 eV, mostly from carrying the basis's effect from the coarser mesh to the edge states."], "uncertainty_of_the_calculation": {"band gap": "0.08 eV"}}}, "run_times": {"this_calculation": ["G₀W₀@PBE quasiparticle energies with their ground state, 4 runs (26 atoms): from 2.7 min (9 k-points, 916 bands, 100 eV screening cutoff) to 19 min (18 k-points, 916 bands, 100 eV screening cutoff) on 16 vCPUs (Intel Xeon), summing to 41 min.", "G₀W₀@PBE quasiparticle energies with their ground state, 2 runs (26 atoms, 2 k-points): 57 s (916 bands, 100 eV screening cutoff) and 1.9 min (978 bands, 105 eV screening cutoff) on 4 vCPUs (AMD EPYC).", "r²SCAN single point with band energies, 2 runs (26 atoms, 70 k-points): 6 s (bands at 1 k-point) and 11 s (bands at 8 k-points) on 16 vCPUs (AMD EPYC).", "r²SCAN+SOC single point with band energies (26 atoms, 48 k-points, with a search for the band edges over many further k-points): 85 s on 16 vCPUs (Intel Xeon).", "Together these used 12 vCPU-hours."]}}